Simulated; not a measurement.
{"formula": "Sr3P6O6N8", "space_group": "P-3", "property": "Seebeck coefficient against doping and temperature", "of": {"carriers": "holes"}, "method": {"name": "Boltzmann equation at a constant relaxation time, on r²SCAN's bands with spin–orbit coupling", "program": "The DFT code and BoltzTraP2 26.3.1"}, "notes": ["BoltzTraP2 interpolated the bands from 97 k-points that symmetry leaves distinct, and misses further points near the edges by about 1 meV.", "Each mass is that of one parabolic band with as many holes and the same conductivity or Seebeck coefficient.", "While one sign of carrier conducts, the coefficient depends on how the relaxation time changes with energy, and not on its length. The second set of values has scattering in proportion to the density of states, which in doped crystals missed measurements by more, nearly always falling short, and sometimes had the wrong sign.", "The highest power factor is sought among the dopings of 10¹⁷ to 10²¹ per cm³ that give the coefficient the carriers' own sign, and leave the Fermi level within 0.5 eV of the gap.", "Doping only moves the Fermi level in the static crystal's bands, which is crude at 10²¹ per cm³. Phonon drag and polarons are left out, and whether the crystal can be so doped or so heated isn't calculated.", "The remaining notes are on the crystal's structure and ground state.", "The gap in r²SCAN is typically 20 to 30% too narrow, by our tests."], "caution": "Some of these results are doubtful; see the notes after them.", "values": {"net_doping_per_cm3": [1e+18, 1e+19, 1e+20, 1e+21], "seebeck_coefficient_microvolt_per_K": {"300 K": [612, 413, 216, 46], "600 K": [672, 473, 275, 86], "900 K": [704, 506, 307, 112]}, "seebeck_coefficient_with_scattering_by_density_of_states_microvolt_per_K": {"300 K": [601, 402, 207, 38], "600 K": [660, 462, 263, 71], "900 K": [690, 491, 292, 93]}, "seebeck_coefficient_by_axis_microvolt_per_K": {"a": {"300 K": [612, 413, 216, 46], "600 K": [672, 473, 275, 86], "900 K": [704, 506, 308, 112]}, "c": {"300 K": [539, 341, 145, 14], "600 K": [604, 406, 209, 48], "900 K": [657, 460, 265, 123]}}, "conductivity_over_relaxation_time_1e18_per_ohm_m_s": {"300 K": [0.019, 0.19, 1.9, 17], "600 K": [0.018, 0.18, 1.8, 16], "900 K": [0.017, 0.17, 1.7, 15]}, "conductivity_over_relaxation_time_by_axis_1e18_per_ohm_m_s": {"a": {"300 K": [0.029, 0.29, 2.9, 25], "600 K": [0.027, 0.27, 2.7, 24], "900 K": [0.025, 0.25, 2.5, 22]}, "c": {"300 K": [7.1e-05, 0.0007, 0.0056, 0.016], "600 K": [3.8e-05, 0.00037, 0.0034, 0.016], "900 K": [2.6e-05, 0.00026, 0.0025, 0.015]}}, "fermi_level_below_the_valence_band_top_eV": {"300 K": [-0.13, -0.07, 0.0, 0.15], "600 K": [-0.3, -0.18, -0.05, 0.14], "900 K": [-0.49, -0.31, -0.12, 0.12]}, "conductivity_mass_in_electron_masses": {"300 K": [1.5, 1.5, 1.5, 1.7], "600 K": [1.6, 1.6, 1.6, 1.8], "900 K": [1.7, 1.7, 1.7, 1.9]}, "seebeck_mass_in_electron_masses": {"300 K": [2.5, 2.5, 2.4, 1.6], "600 K": [2.0, 2.0, 1.9, 1.5], "900 K": [1.7, 1.7, 1.7, 1.4]}, "highest_power_factor_over_relaxation_time_1e10_W_per_m_K2_s": {"300 K": 9.4, "600 K": 17, "900 K": 23}, "doping_at_that_power_factor_per_cm3": {"300 K": 2e+20, "600 K": 3e+20, "900 K": 4e+20}, "seebeck_coefficient_at_that_power_factor_microvolt_per_K": {"300 K": 171, "600 K": 174, "900 K": 179}, "gap_of_these_bands_eV": 5.13}, "structure": {"cell": {"a": 7.312, "c": 6.031}, "sites": [["Sr", "1a", 0, 0, 0], ["Sr", "2d", "1/3", "2/3", 0.1158], ["P", "6g", 0.176, 0.3982, 0.6104], ["O", "6g", 0.0739, 0.3641, 0.8387], ["N", "2d", "1/3", "2/3", 0.58], ["N", "6g", 0.0275, 0.3302, 0.3942]], "relaxed_in": "r²SCAN", "starting_structure": "a measured one from the Crystallography Open Database"}, "ground_state": {"method": "r²SCAN", "program": "dft", "energy_above_hull_meV_per_atom": 0, "magnetic_order": "none"}, "notes_on_the_results": {"notes": ["The bands have a gap of 5.13 eV, against a gap of 5.13 eV without spin–orbit coupling.", "Within 0.3 eV of their top, the valence bands have maxima at A (one valley). Valleys with a barrier of under 15 meV between them count as one.", "The values without an axis are for grains of all orientations side by side. It can conduct under 5% as well along c as it does at best, so the coefficient there is of little use."], "on_the_method": {"known_error": "In our only tests with gaps over 1 eV in r²SCAN, on three oxides and TiCoSb, whose gaps reach 2.2 eV, it fell short of all 14 measured coefficients, typically by a third."}}, "run_times": {"this_property": ["r²SCAN+SOC single point with band energies, 2 runs (23 atoms, 4×4×4 k-mesh): 23 s (bands at 28 k-points) and 62 s (bands at 101 k-points) on 16 vCPUs (AMD EPYC).", "BoltzTraP2, band interpolation and Boltzmann transport (23 atoms, 12 bands, 97 irreducible k-points): 5 s on 4 vCPUs (AMD EPYC).", "BoltzTraP2, band interpolation and search for valleys (23 atoms, 12 bands, 97 irreducible k-points): 2 s on 4 vCPUs (AMD EPYC).", "Together these used 23 vCPU-minutes."]}}